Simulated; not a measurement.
{"formula": "Cu6Sn5", "space_group": "C2/c", "property": "phonon spectrum", "method": {"name": "harmonic phonons by finite displacements in r²SCAN", "program": "The DFT code for the forces and phonopy 4.13 for the interpolation, with our own scripts for the force constants and sums", "known_error": "In our tests on crystals that r²SCAN makes metals without moments, the entropy at 298 K was typically 2% from the measured one and at worst 13% too low (13 crystals), the highest optical frequency at Γ, without any longitudinal shift, typically 4% and at worst 14% (14), and the zone's boundary wasn't tested."}, "notes": ["The force constants are from frozen waves at 6 distinct wavevectors, on a superlattice that is at least 13 Å across.", "The electrons are smeared by 0.15 eV, which weakens any anomaly that comes from the Fermi surface.", "The sums over the modes are given whether or not the crystal survives to each temperature, and leave out anharmonicity, thermal expansion and the electrons' part.", "The k-points can move a metal's low modes far: in our tests a denser mesh raised one by half in one metal, and made a large imaginary one real in another.", "An instability that the Fermi surface causes between the calculated wavevectors could be missed, as could a weak one to a uniform strain.", "The Debye temperature is that of a Debye spectrum with the same mean frequency, and can lie far from the usual one, which rests on the sound waves.", "The dispersion's lines are in the reciprocal axes of the conventional cell, and run from Γ up to the wave that doubles the primitive cell. A point with * is interpolated, which is least sure for the lowest branches, and can make a real mode imaginary.", "Wavevectors q are in the reciprocal axes of the conventional cell.", "The values leave out spin–orbit coupling.", "The remaining notes are on the crystal's structure and ground state.", "r²SCAN puts grey tin, the reference for Sn, about 0.1 eV per atom too far below white tin, the metal (against the real difference in Mehl et al., arXiv:2010.07168). So a metal's formation energy can be about 0.1 eV too high for each Sn atom, as our fit to measured intermetallics also finds, with a wide scatter. That changes its energy above the hull only where elemental Sn is a competing phase."], "structure": {"cell": {"a": 10.985, "b": 7.276, "c": 9.831, "beta": 98.58}, "sites": [["Cu", "4a", 0, 0, 0], ["Cu", "4e", 0, 0.1613, 0.25], ["Cu", "8f", 0.1013, 0.4749, 0.2034], ["Cu", "8f", 0.1938, 0.0047, 0.8914], ["Sn", "4e", 0, 0.801, 0.25], ["Sn", "8f", 0.1081, 0.3373, 0.4706], ["Sn", "8f", 0.2137, 0.1556, 0.1429]], "relaxed_in": "r²SCAN", "starting_structure": "a measured one from the Crystallography Open Database"}, "values": {"has_imaginary_modes": false, "highest_frequency_cm-1": 227, "optical_frequencies_at_gamma_cm-1": [57, 63, 64, 65, 69, 70, 74, 76, 79, 80, 82, 83, 85, 85, 88, 93, 94, 95, 95, 100, 100, 101, 105, 106, 106, 108, 110, 114, 115, 117, 122, 125, 130, 131, 132, 134, 138, 143, 144, 144, 148, 149, 150, 153, 154, 157, 158, 167, 167, 172, 176, 178, 180, 183, 183, 187, 194, 200, 203, 210, 211, 212, 218], "frequencies_at_zone_boundary_cm-1": {"q = (0, 0, 1/2)": [34, 34, 37, 37, 63, 63, 65, 65, 70, 70, 72, 72, 82, 82, 86, 86, 89, 89, 91, 91, 92, 92, 98, 98, 99, 99, 105, 105, 108, 108, 116, 116, 118, 118, 124, 124, 129, 129, 139, 139, 142, 142, 147, 147, 148, 148, 156, 156, 160, 160, 168, 168, 175, 175, 177, 177, 185, 185, 187, 187, 202, 202, 211, 211, 215, 215], "q = (1/2, 1/2, 0)": [49, 50, 50, 55, 56, 61, 66, 68, 71, 73, 76, 77, 78, 80, 81, 84, 85, 87, 89, 93, 94, 97, 98, 100, 103, 104, 106, 107, 112, 114, 116, 119, 120, 122, 125, 126, 133, 134, 136, 136, 141, 141, 145, 147, 147, 150, 153, 155, 157, 159, 162, 163, 167, 171, 176, 177, 182, 183, 190, 197, 200, 205, 206, 210, 216, 223], "q = (1/2, 1/2, 1/2)": [52, 53, 56, 58, 58, 59, 62, 62, 70, 72, 72, 75, 77, 79, 84, 86, 86, 87, 91, 91, 95, 96, 100, 101, 103, 106, 107, 111, 112, 113, 113, 119, 122, 123, 127, 127, 130, 132, 132, 134, 136, 141, 141, 144, 147, 150, 154, 156, 158, 162, 163, 167, 169, 169, 178, 178, 182, 184, 190, 193, 199, 203, 207, 209, 219, 221], "q = (1, 0, 0)": [56, 57, 58, 59, 63, 65, 72, 72, 75, 76, 77, 79, 81, 81, 82, 85, 86, 88, 90, 91, 92, 96, 97, 98, 100, 102, 108, 110, 113, 113, 119, 125, 125, 127, 127, 131, 134, 136, 137, 140, 140, 142, 145, 150, 150, 150, 153, 157, 158, 165, 168, 168, 171, 171, 177, 182, 183, 183, 185, 186, 191, 196, 198, 219, 222, 223], "q = (1, 0, 1/2)": [57, 57, 59, 59, 66, 66, 68, 68, 74, 74, 75, 75, 78, 78, 80, 80, 86, 86, 89, 89, 98, 98, 100, 100, 104, 104, 107, 107, 115, 115, 117, 117, 121, 121, 132, 132, 133, 133, 140, 140, 142, 142, 146, 146, 152, 152, 156, 156, 162, 162, 169, 169, 170, 170, 177, 177, 182, 182, 186, 186, 193, 193, 209, 209, 224, 224]}, "dispersion_cm-1": {"(ζ, 0, 0)": {"ζ = 0": [0, 0, 0, 57, 63, 64, 65, 69, 70, 74, 76, 79, 80, 82, 83, 85, 85, 87, 93, 94, 95, 95, 100, 101, 101, 105, 106, 106, 108, 110, 114, 115, 117, 122, 125, 130, 131, 132, 135, 138, 143, 144, 145, 148, 149, 150, 153, 154, 157, 158, 167, 167, 172, 176, 178, 180, 183, 183, 187, 194, 200, 203, 210, 211, 212, 218], "ζ = 1/2*": [32, 34, 59, 59, 63, 66, 68, 71, 73, 73, 75, 76, 79, 83, 83, 86, 87, 88, 90, 91, 93, 94, 97, 99, 100, 100, 106, 107, 109, 114, 118, 119, 122, 130, 131, 131, 132, 133, 137, 138, 139, 140, 143, 148, 149, 151, 151, 156, 157, 162, 167, 170, 171, 174, 176, 180, 180, 185, 188, 190, 196, 199, 206, 211, 218, 224], "ζ = 1": [56, 57, 58, 59, 63, 65, 72, 72, 75, 76, 77, 79, 81, 81, 82, 85, 86, 88, 90, 91, 92, 96, 97, 98, 100, 102, 108, 110, 113, 113, 119, 125, 125, 127, 127, 131, 134, 136, 137, 140, 140, 142, 145, 150, 150, 150, 153, 157, 158, 165, 168, 168, 171, 171, 177, 182, 183, 183, 185, 186, 191, 196, 198, 219, 222, 223]}, "(0, ζ, 0)": {"ζ = 0": [0, 0, 0, 57, 63, 64, 65, 69, 70, 74, 76, 79, 80, 82, 83, 85, 85, 87, 93, 94, 95, 95, 100, 101, 101, 105, 106, 106, 108, 110, 114, 115, 117, 122, 125, 130, 131, 132, 135, 138, 143, 144, 145, 148, 149, 150, 153, 154, 157, 158, 167, 167, 172, 176, 178, 180, 183, 183, 187, 194, 200, 203, 210, 211, 212, 218], "ζ = 1/2*": [39, 48, 52, 59, 63, 64, 65, 68, 68, 69, 75, 76, 78, 79, 83, 84, 86, 86, 92, 92, 94, 95, 97, 100, 104, 108, 108, 108, 112, 114, 115, 117, 118, 122, 123, 129, 132, 135, 138, 140, 141, 144, 146, 149, 149, 151, 152, 153, 154, 159, 160, 163, 166, 173, 174, 177, 177, 189, 189, 196, 199, 204, 205, 216, 216, 219], "ζ = 1": [56, 57, 58, 59, 63, 65, 72, 72, 75, 76, 77, 79, 81, 81, 82, 85, 86, 88, 90, 91, 92, 96, 97, 98, 100, 102, 108, 110, 113, 113, 119, 125, 125, 127, 127, 131, 134, 136, 137, 140, 140, 142, 145, 150, 150, 150, 153, 157, 158, 165, 168, 168, 171, 171, 177, 182, 183, 183, 185, 186, 191, 196, 198, 219, 222, 223]}, "(0, 0, ζ)": {"ζ = 0": [0, 0, 0, 57, 63, 64, 65, 69, 70, 74, 76, 79, 80, 82, 83, 85, 85, 87, 93, 94, 95, 95, 100, 101, 101, 105, 106, 106, 108, 110, 114, 115, 117, 122, 125, 130, 131, 132, 135, 138, 143, 144, 145, 148, 149, 150, 153, 154, 157, 158, 167, 167, 172, 176, 178, 180, 183, 183, 187, 194, 200, 203, 210, 211, 212, 218], "ζ = 1/4*": [18, 19, 34, 49, 51, 66, 67, 69, 70, 71, 73, 78, 81, 82, 84, 85, 88, 90, 91, 93, 95, 95, 97, 100, 100, 101, 103, 108, 108, 109, 113, 114, 120, 123, 123, 126, 128, 131, 136, 141, 142, 144, 146, 147, 148, 149, 153, 157, 157, 159, 167, 168, 173, 176, 177, 180, 181, 185, 186, 192, 201, 203, 211, 211, 212, 217], "ζ = 1/2": [34, 34, 37, 37, 63, 63, 65, 65, 70, 70, 72, 72, 82, 82, 86, 86, 89, 89, 91, 91, 92, 92, 98, 98, 99, 99, 105, 105, 108, 108, 116, 116, 118, 118, 124, 124, 129, 129, 139, 139, 142, 142, 147, 147, 148, 148, 156, 156, 160, 160, 168, 168, 175, 175, 177, 177, 185, 185, 187, 187, 202, 202, 211, 211, 215, 215]}}, "density_of_states": {"bin_width_cm-1": 20, "percent_of_modes": [0, 1, 5, 14, 16, 14, 12, 14, 11, 7, 6, 1]}, "mean_frequency_cm-1": 125, "mean_frequency_by_element_cm-1": {"Cu": 139, "Sn": 108}, "debye_temperature_of_the_mean_frequency_K": 240, "widest_gap_cm-1": 0, "zero_point_energy_meV_per_atom": 23.3, "vibrational_free_energy_meV_per_atom": {"50 K": 22, "100 K": 17, "200 K": -8, "298 K": -44, "600 K": -198, "1000 K": -463}, "vibrational_entropy_J_per_K_mol_atoms": {"50 K": 5.3, "100 K": 15.7, "200 K": 30.5, "298 K": 39.9, "600 K": 57.1, "1000 K": 69.7}, "isochoric_heat_capacity_J_per_K_mol_atoms": {"50 K": 10.4, "100 K": 18.9, "200 K": 23.1, "298 K": 24.1, "600 K": 24.7, "1000 K": 24.9}, "isochoric_specific_heat_at_298_K_J_per_g_K": 0.272, "mean_on_site_force_constant_N_per_m": {"Cu": 80, "Sn": 95}, "rms_displacement_along_one_axis_at_298_K_Å": {"Cu": 0.1, "Sn": 0.095}, "rms_displacement_along_one_axis_at_0_K_Å": {"Cu": 0.047, "Sn": 0.039}, "rms_displacement_by_axis_at_298_K_Å": {"Cu": {"a": 0.092, "b": 0.102, "c": 0.104}, "Sn": {"a": 0.097, "b": 0.092, "c": 0.095}}}, "measured": ["The measured heat capacity is 25.35 J/(K·mol of atoms), at room temperature (quoted by Siewert et al., NIST's database for solder properties, 2002).", "A measured heat capacity is at constant pressure, and so tends to lie above one at constant volume. It also includes any share of the spins and of the conduction electrons.", "Measured: heat capacity 278.9 J/(mol K) (polycrystal, 295 K, differential scanning calorimetry)."], "ground_state": {"method": "r²SCAN", "program": "dft", "energy_above_hull_meV_per_atom": 19, "magnetic_order": "none"}, "notes_on_the_results": {"notes": ["The zone's boundary is listed only where a wave doubles the cell. The softest mode there has 61% of its kinetic energy on Sn and 39% on Cu.", "The spectrum has no gap wider than 6 cm⁻¹."]}, "run_times": {"this_property": ["r²SCAN single point, 161 runs: from 17 s (22 atoms, 128 k-points) to 7.7 min (44 atoms, 64 k-points) on 16 vCPUs, summing to 7.7 h.", "phonopy, phonon spectrum and thermal properties from given force constants (22 atoms): 2 s on 4 vCPUs (Intel Xeon).", "phonopy, phonon density of states from given force constants (22 atoms): 2 s on 4 vCPUs (Intel Xeon).", "phonopy, phonon dispersion from given force constants (22 atoms): 1 s on 4 vCPUs (Intel Xeon).", "Together these used 123 vCPU-hours."]}}